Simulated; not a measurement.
{"formula": "K2Ag2CaCl6", "space_group": "C2/m", "property": "refractive index and optical absorption", "method": {"name": "r²SCAN+rVV10 by independent particles, moved to HSE06's gap, without excitons, local fields, phonons or spin–orbit coupling", "program": "dft", "known_error": "In our tests on 54 crystals with direct gaps over 1.2 eV, it missed the refractive index measured below the gap by 3% on average, while Abbe numbers were about a quarter too high, and absorption near the edge was often only half the measured."}, "notes": ["The onsets rest on HSE06's gap, which is too narrow in such halides, and leave out excitons, which lower a real edge and so take back part of that error. In our tests on five, that gap lay from 1.5 eV under the measured edge of absorption to 0.3 above it.", "The remaining notes are on the crystal's structure and ground state.", "r²SCAN+rVV10 puts Cu's and Ag's filled d levels too high, so such a compound's gap is typically 1 to 2 eV too narrow, and can close."], "values": {"refractive_index_at_long_wavelengths": 1.7, "electronic_permittivity": 2.89, "refractive_index_at_589_nm": 1.73, "refractive_index_at_589_nm_by_polarisation": {"at 5° from c": 1.7, "along b": 1.71, "nearly perpendicular to the bc plane": 1.76}, "birefringence_at_long_wavelengths": 0.058, "birefringence_at_589_nm": 0.062, "abbe_number": 37, "onset_of_direct_absorption_at_1_per_μm_eV": 4.71, "onset_above_band_gap_eV": 0.29, "onset_of_direct_absorption_at_10_per_μm_eV": 5.51, "direct_absorption_at_589_nm_per_μm": 0, "efficiency_of_an_ideal_solar_cell_0.5_μm_thick_by_direct_absorption_percent": 0.0}, "structure": {"cell": {"a": 13.6, "b": 7.286, "c": 7.022, "beta": 118.81}, "sites": [["K", "4i", 0.2426, 0, 0.6765], ["Ag", "4i", 0.423, 0, 0.2773], ["Ca", "2a", 0, 0, 0], ["Cl", "4i", 0.218, 0, 0.0887], ["Cl", "8j", 0.0671, 0.2542, 0.3214]], "relaxed_in": "r²SCAN+rVV10", "starting_structure": "a calculated one from the Alexandria database"}, "ground_state": {"method": "r²SCAN+rVV10", "program": "dft", "energy_above_hull_meV_per_atom": 69, "magnetic_order": "none"}, "notes_on_the_results": {"notes": ["Every transition is moved up by 0.99 eV, which makes the least direct gap 4.50 eV, as in HSE06. The band gap in HSE06 is 4.42 eV, and without phonons nothing is absorbed between the two.", "The transition across r²SCAN+rVV10's least direct gap, at Γ, is forbidden or nearly so: its Kane energy 2|p|²/m is under 0.01 eV. The first transition at that point whose mean Kane energy is 1 eV or more lies 2.73 eV higher.", "Some polarisation reaches 1 per μm at 4.64 eV, and at 5.17 eV all of them do, a spread of 0.53 eV. The first polarisation lies along b and the last nearly perpendicular to the ab plane, 90° apart.", "Up to 11 eV, the mean ε₂, smoothed by 0.1 eV, has peaks of 1.2 at 6.1 eV, 3.9 at 8.6 eV and 3.7 at 9.3 eV."]}, "run_times": {"this_property": ["HSE06 single point with band energies (11 atoms, 16 k-points, bands at 3 k-points): 17 s on 16 vCPUs (Intel Xeon).", "r²SCAN+rVV10 single point with independent-particle optics (11 atoms, 60 k-points, 114 bands, k·p interpolation between the k-points): 1.9 min on 4 vCPUs (Intel Xeon).", "r²SCAN+rVV10 single point with independent-particle optics (11 atoms, 60 k-points, 1 k-point for the optics, 32 empty bands): 56 s on 4 vCPUs (Intel Xeon).", "Together these used 16 vCPU-minutes."]}}